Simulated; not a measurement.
{"property": "binding of a point defect to a dislocation", "host": "Si", "host_structure": "diamond-cubic", "dislocation": "30° Shockley partial", "burgers_vector": "1/6⟨112⟩, 2.22 Å long", "line": "⟨110⟩", "glide_plane": "{111}", "form": "glide set, with its core atoms paired along the line", "defect": "interstitial O", "series": ["Interstitials at the 30° Shockley partial in Si, by defect", "Interstitial O at the dislocations of Si, by dislocation", "Interstitial O at the 30° Shockley partial in diamond-cubic elements, by host"], "definition": "The defect's energy in the perfect crystal less that at its best place found at the core, each over the same cell without it, so that a positive value means attraction. The defect is defined by the atoms added and removed, and may take any shape. The main value has the Fermi level at the middle of each method's own gap, and on each side the charge that HSE06 makes stable there, among those found. The cores' own bands keep their filling.", "cell": "A periodic cell of 576 atoms, 15.4 Å long along the line, has two straight dislocations of opposite sign, joined by a ribbon of intrinsic stacking fault. Each lies 18 Å from the nearest other, and the cell was strained to cancel its mean stress, except along the line. One dislocation takes the defect.", "method": "Plane-wave PAW DFT in our DFT code, at 0 K, with no vibrations or spin–orbit coupling. Every run has a cutoff of 330 eV (the middle of its fade, and below the program's default for many elements) and Gaussian smearing of 0.01 eV. r²SCAN relaxed the structures, at its own lattice. The values in HSE06 and a dielectric-dependent r²SCAN hybrid (8.5% exact exchange, which is 1/ε∞ in r²SCAN) are single points on those. Each supercell's energy follows our DFT code's search for lower electronic states, magnetic ones included. The reference is a perfect supercell of 576 atoms with the same length along the line. Forces are under 0.02 eV/Å, at the k-point (¼, ¼, ¼). Charged cells have Kumagai and Oba's correction, with r²SCAN's static permittivity (a mean of 11.7), and the two cells are aligned by the potential at the atoms farthest from the cores. A charge counts only where our own test finds its carriers bound to the defect, and not spread through the cell or along a core. A carrier that only a hybrid's own relaxation would trap is missed.", "search": "At the core the learned potential PET-MAD made 96 relaxations, from unlike hollows and other places and from random leaps. At each charge of the main search another learned potential relaxed 76 starts. In 32 more in all, the interstitial had changed places with a near atom. DFT relaxed 4 structures: the lowest of those. The perfect crystal was searched likewise, with 1 in DFT.", "known_errors": "This kind of calculation missed its small check against measurements. In Si, r²SCAN binds neutral O 44% and neutral B 90% more strongly than measured, and neutral Au 53% more weakly, though measurements average over sites. A weaker check of sites, mostly against images of nitride alloys, passed with 9 of 10: in eight cases in GaN, AlN and diamond (four from one experiment) r²SCAN puts the solute on the observed side of the core, as its size alone would, and in GaN it picks the dislocation that gathers more Al, but not the one that gathers more Mg. Binding energies in other hosts, and the charge levels, are unchecked. In 15 repeats, a cell with 1.8 times the atoms changed r²SCAN's binding by 0.025 eV (3%) on average, and by up to 0.08 eV (20%) for a charged dopant in GaAs. In 5, a longer line changed it by 0.016 eV (1%) on average. In 29 random cases, two searches from different seeds, one twice as wide and neither with exchanges of atoms, gave main values within 0.05 eV in 25. For a vacancy and an interstitial in SiC they differed by 0.6 and 0.7 eV (19 and 66%). In 6 cases the energy at some charge differed by over 0.1 eV, so the other charges and the levels are less sure. On 67 bindings in 14 semiconductors, r²SCAN in VASP differed by 0.024 eV (2%) on average, and at most by 0.18 eV (43%), for Cu in InP. That leaves out five in which VASP ended in another spin state, and those in which it gave no value. In 58 tests of r²SCAN, PBEsol and RPBE on small cells, these settings gave forces within 0.5% of those at 600 eV with the default cores.", "doubts": ["Some of these results are doubtful; see the notes after them."], "charge": {"at_the_core": 0, "in_the_perfect_crystal": 0}, "binding_energy_eV": {"r²SCAN": 0.92, "HSE06": 0.93, "dielectric-dependent r²SCAN hybrid": 0.94}, "agreement": "All find attraction. They span 0.02 eV, or 2% of their mean size.", "charge_levels": {"about": "Transitions between the charges that count, in eV above the perfect crystal's valence edge, so with no shallow, hydrogen-like ones. HSE06 has only the charges that r²SCAN makes stable in or near its gap, at the core or in the crystal. The core's are given only within the window in which the clean core stays neutral, as judged by the clean array's bands and by opening a bond to trap two carriers.", "r²SCAN": {"crystal's_gap": 0.77, "in_the_perfect_crystal": "none found", "window": [0.14, 0.73], "at_the_core": "none found", "binding_eV_with_the_Fermi_level_at_the_window's_ends": [0.92, 0.92]}, "HSE06": {"crystal's_gap": 1.15, "in_the_perfect_crystal": "none found", "window": [0.16, 1.11], "at_the_core": "none found", "binding_eV_with_the_Fermi_level_at_the_window's_ends": [0.93, 0.93]}}, "by_place": {"about": "r²SCAN's binding at each unlike place that it relaxed, with the charge 0 there and in the perfect crystal.", "columns": ["x from the core's middle (Å)", "y", "the clean site's volume (% over the crystal's)", "nearest atoms", "binding (eV)"], "rows": [[-0.9, -2.5, 4.7, "2 Si at 1.64 Å", 0.92], [-0.9, -2.5, 3.1, "2 Si at 1.64 Å", 0.9], [0.6, -2.6, 2.3, "2 Si at 1.63 Å", 0.67], [0.0, 0.6, 3.2, "2 Si at 1.64 Å", 0.44]]}, "structures_in_r²SCAN": {"about": "Of the main states. Atoms are given in Å from the guest, with z along the line, and at the core y normal to {111}. The crystal's nearest neighbours are 2.36 Å apart. An interstitial's clean site is the six nearest atoms of the clean cell. A Löwdin charge depends on its basis, and suits only a comparison of the two places.", "clean_core": {"period_ang": 7.7, "in_7.70_ang_of_line": {"rings_of_3_4_5_or_7_atoms": {"5": 3}, "atoms_without_their_four_usual_neighbours": {}}, "shortest_and_longest_bonds_ang": {"Si–Si": [2.31, 2.46]}, "least_and_greatest_bond_angle_deg": [90, 126]}, "at_the_core": {"ang_from_the_core's_middle": 2.7, "side": "away from the extra half-plane (stretched)", "clean_site's_Voronoi_volume_percent_over_the_crystal's": 4.7, "electron's_potential_energy_at_the_clean_site_over_the_far_atoms'_eV": -0.17, "nearest_atoms": "2 Si at 1.64 Å", "host_atoms_that_moved_over_0.3_bonds": 0, "Lowdin_charge_e": -0.8, "moment_added_to_the_cell_muB": 0.0, "atoms": ["O 0.00 0.00 0.00", "Si 0.55 -0.81 1.31", "Si -0.94 0.15 -1.33", "Si -0.81 0.00 2.98", "Si 0.38 -0.74 -2.98", "Si -1.05 2.46 -1.59", "Si 2.78 -0.03 1.52", "Si 0.41 -3.17 1.12", "Si -3.10 -0.79 -1.14", "Si -1.09 2.31 2.47", "Si 2.65 -0.01 -2.46", "Si -2.09 3.12 0.46", "Si 3.77 -0.81 -0.51", "Si 2.90 2.33 1.87", "Si -3.03 -0.81 2.77", "Si 0.37 -3.12 -2.79"]}, "in_the_perfect_crystal": {"nearest_atoms": "2 Si at 1.61 Å", "host_atoms_that_moved_over_0.3_bonds": 0, "Lowdin_charge_e": -0.81, "moment_added_to_the_cell_muB": 0.0, "relaxation_volume_from_the_cell's_pressure_ang3": 12.3, "atoms": ["O 0.00 0.00 0.00", "Si 0.61 -0.45 -1.42", "Si -0.90 0.61 1.19", "Si 0.36 -0.28 2.93", "Si 2.75 0.46 -1.22", "Si 0.46 -2.77 -1.21", "Si -0.77 2.93 0.92", "Si -3.03 -0.28 0.92", "Si -0.70 0.47 -3.10", "Si 2.59 0.49 2.74", "Si 3.71 -0.31 0.80", "Si 0.38 -2.63 2.74", "Si 1.51 -3.43 0.80", "Si 1.49 3.60 0.84", "Si 2.61 2.82 -1.10", "Si -2.92 -2.64 0.84", "Si -1.81 -3.43 -1.10", "Si -0.70 2.83 -3.00", "Si -1.83 3.62 -1.07", "Si -2.92 -0.31 -3.00", "Si -4.04 0.49 -1.07"]}}, "notes_on_the_results": {"doubts": ["The measured binding is 0.74 eV, and only 0.2 eV below 650 °C. r²SCAN's strongest at the two partials' lowest forms is 44% above the first."]}, "run_times": ["r²SCAN relaxation of the host alone in the dipole's cell, with a search for lower electronic states, in our DFT code (576 atoms): 293 s on 32 vCPUs (AMD EPYC).", "a search of a defect's sites and shapes, with the learned potential PET-MAD, 2 runs (576 atoms): 320 to 396 s each on 16 vCPUs (AMD EPYC).", "r²SCAN relaxation of the defect in the dipole's cell, with a search for lower electronic states, in our DFT code, 4 runs (577 atoms): 360 to 427 s each on 32 vCPUs (AMD EPYC).", "relaxations with a learned potential, and not DFT, 8 runs (577 atoms): 4 to 21 s each on one shared H100.", "HSE06 single point of the defect in the dipole's cell, with a search for lower electronic states, in our DFT code (577 atoms): 48 s on one H200.", "HSE06 single point of the host alone in the dipole's cell, with a search for lower electronic states, in our DFT code (576 atoms): 46 s on one H100.", "r²SCAN relaxation of carriers that the clean core traps, in the dipole's cell, with a search for lower electronic states, in our DFT code, 2 runs (576 atoms): 335 to 360 s each on 32 vCPUs (AMD EPYC).", "dielectric-dependent r²SCAN hybrid single point of the defect in the dipole's cell, with a search for lower electronic states, in our DFT code (577 atoms): 72 s on one H200.", "dielectric-dependent r²SCAN hybrid single point of the host alone in the dipole's cell, with a search for lower electronic states, in our DFT code (576 atoms): 57 s on one H200.", "r²SCAN relaxation of the host alone in the perfect supercell, with a search for lower electronic states, in our DFT code (576 atoms): 321 s on 32 vCPUs (AMD EPYC).", "r²SCAN relaxation of the defect in the perfect supercell, with a search for lower electronic states, in our DFT code (577 atoms): 422 s on 32 vCPUs (AMD EPYC).", "HSE06 single point of the defect in the perfect supercell, with a search for lower electronic states, in our DFT code (577 atoms): 52 s on one H200.", "HSE06 single point of the host alone in the perfect supercell, with a search for lower electronic states, in our DFT code (576 atoms): 47 s on one H100.", "dielectric-dependent r²SCAN hybrid single point of the defect in the perfect supercell, with a search for lower electronic states, in our DFT code (577 atoms): 75 s on one H200.", "dielectric-dependent r²SCAN hybrid single point of the host alone in the perfect supercell, with a search for lower electronic states, in our DFT code (576 atoms): 56 s on one H200."]}